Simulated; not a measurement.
{"formula": "YSb2", "space_group": "Pnma", "property": "relaxed structure and formation energy", "method": {"name": "r²SCAN+rVV10", "program": "dft"}, "notes": ["A learned potential took the relaxation's first steps, and DFT finished it. No distortion of lower symmetry was looked for, except any that an order of spins or orbitals brings, so the crystal may be unstable against one.", "The values with spin–orbit coupling rest on a further run, with no atom moved. All the others leave it out.", "The hull is built from a list of measured and predicted phases of these elements, in the same method. Most of those were relaxed by a learned potential and then loosely by DFT, which in a few left the potential's cell as it was.", "In our tests the cohesive energies of 22 transition metals missed by 0.4 eV per atom on average, and a compound carries its elements' errors in proportion.", "The states at the Fermi level are averaged over about 0.1 eV.", "A label such as Sb1 counts that element's sites, in the structure's order.", "The formation energy is relative to hcp Y (ferromagnetic in r²SCAN+rVV10, unlike the real metal; the moments lower that metal by about 40 meV per Y atom) and rhombohedral Sb."], "structure": {"cell": {"a": 7.545, "b": 4.098, "c": 10.587}, "sites": [["Y", "4c", 0.2199, 0.25, 0.1518], ["Sb", "4c", 0.1031, 0.25, 0.84], ["Sb", "4c", 0.1283, 0.25, 0.4482]], "relaxed_in": "r²SCAN+rVV10", "before_relaxation": {"source": "a calculated one from the Alexandria database", "space_group": "Pnma", "cell": {"a": 7.621, "b": 4.117, "c": 10.634}, "sites": [["Y", "4c", 0.2223, 0.25, 0.1532], ["Sb", "4c", 0.0988, 0.25, 0.8404], ["Sb", "4c", 0.1289, 0.25, 0.4479]]}}, "values": {"formation_energy_eV_per_atom": -0.877, "energy_above_hull_meV_per_atom": 59, "cohesive_energy_eV_per_atom": 4.19, "band_gap_eV": 0.0, "states_at_fermi_level_per_eV_per_atom": 0.55, "unenhanced_sommerfeld_coefficient_mJ_per_K2_per_mol_of_atoms": 1.29, "density_g_per_cm3": 6.74, "volume_Å3_per_atom": 27.28, "magnetic_order": "none", "formation_energy_with_spin_orbit_eV_per_atom": -0.88, "band_gap_with_spin_orbit_eV": 0.0, "states_at_fermi_level_with_spin_orbit_per_eV_per_atom": 0.53, "dimensions_of_bonding": 3, "is_polar": false, "nearest_neighbours_Å": {"Sb–Sb": 3.03, "Y–Sb": 3.15}, "neighbours": {"Y": "9 Sb at 3.15 to 3.42 Å", "Sb1": "2 Sb at 3.10 Å and 5 Y (2 at 3.15, 2 at 3.19 and 1 at 3.42 Å)", "Sb2": "4 Sb (2 at 3.03 and 2 at 3.10 Å) and 4 Y (2 at 3.19, 1 at 3.21 and 1 at 3.26 Å)"}, "lowest_mixture_of_other_formulas": [{"formula": "YSb", "space_group": "Fm-3m", "share_of_atoms": 0.667, "formation_energy_eV_per_atom": -1.405, "structure_is_from": "the Materials Project"}, {"formula": "Sb", "share_of_atoms": 0.333}], "energy_above_that_mixture_meV_per_atom": 59}, "notes_on_the_results": {"notes": ["Another structure of this formula, one built by analogy with a form of TbSb₂, in space group Cmce, lies 13 meV per atom below the crystal. That structure has a formation energy of −0.891 eV per atom and 27.5 Å³ per atom, and is listed with 12 atoms in its primitive cell. On its own mesh of k-points, that structure's gap is zero in r²SCAN+rVV10.", "No lower state came from starting with parallel or opposed spins."], "on_the_method": {"known_error": "On compounds with a large volume per atom in our tests, it missed measured formation enthalpies by 0.06 eV per atom and volumes by 1.7% on average. Its competing phases and elements may have used any of our builds. Put on one zero, their energies agreed within 0.13 meV per atom in nine of ten, but about one magnetic run in fifty ended in another state."}}, "run_times": {"relaxation_and_ground_state": ["The learned potential PET-MAD, first guess at the structure, which DFT may not use (12 atoms): 16 s on 4 vCPUs (Intel Xeon).", "r²SCAN+rVV10 single point, 3 runs (12 atoms): from 31 s (120 k-points, light settings) to 40 s (36 k-points, spin-polarised) on 4 vCPUs (Intel Xeon), summing to 1.7 min.", "r²SCAN+rVV10 single point, 9 runs: from 8 s (12 atoms, 120 k-points, spin-polarised, light settings) to 46 s (24 atoms, 72 k-points, spin-polarised, light settings) on 16 vCPUs (Intel Xeon), summing to 3.0 min.", "r²SCAN+rVV10 relaxation, 2 runs (12 atoms): 20 s (120 k-points, 6 steps) and 29 s (270 k-points, 5 steps) on 16 vCPUs (Intel Xeon).", "r²SCAN+rVV10 single point with band energies (12 atoms, 144 k-points, bands at 150 k-points): 41 s on 16 vCPUs (Intel Xeon).", "r²SCAN+rVV10 single point with density of states (12 atoms, 72 k-points, 576-point k-mesh for the density of states): 26 s on 16 vCPUs (Intel Xeon).", "r²SCAN+rVV10+SOC single point with density of states (12 atoms, 72 k-points, 576-point k-mesh for the density of states): 35 s on 16 vCPUs (Intel Xeon).", "Together these used 96 vCPU-minutes."]}}